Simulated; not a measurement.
{"formula": "TiTa5", "space_group": "P2_1/m", "property": "Bader charges", "method": {"name": "r²SCAN, with Bader's analysis of the density", "program": "our DFT code", "known_error": "In our tests on over 100 crystals, our DFT code's and VASP's mean charges of an element differed by 0.01 e in the median, and by about 0.3 e at most, in perchlorates, where our DFT code's match a calculation with all the electrons."}, "notes": ["Sites are numbered by element in the order of the structure's list, and are given only where an element's atoms differ by 0.05 e or more.", "A Bader charge is not an oxidation state: in a salt it's usually smaller, and in an alloy it also counts how the atoms share the space.", "Our own script averages the atoms' charges, and gives any maximum of the density on a bond between two like atoms of a non-metal or metalloid to those atoms.", "Electrons between the atoms, as in an electride, count as an atom's unless the density has a maximum there.", "The values leave out spin–orbit coupling."], "caution": "The crystal's structure or ground state is in some doubt; see the notes after the results.", "structure": {"cell": {"a": 5.722, "b": 4.652, "c": 8.552, "beta": 109.57}, "sites": [["Ti", "2e", 0.1256, 0.25, 0.2525], ["Ta", "2e", 0.1177, 0.25, 0.585], ["Ta", "2e", 0.1294, 0.25, 0.9193], ["Ta", "2e", 0.6177, 0.25, 0.5816], ["Ta", "2e", 0.6252, 0.25, 0.249], ["Ta", "2e", 0.6318, 0.25, 0.9154]], "relaxed_in": "r²SCAN", "starting_structure": "a calculated one from the Alexandria database"}, "values": {"mean_charges_e": {"Ti": 1.1, "Ta": -0.22}, "charges_of_unlike_sites_e": {"Ta1": -0.25, "Ta2": -0.23, "Ta3": -0.25, "Ta4": -0.12, "Ta5": -0.25}, "mean_basin_volumes_Å3": {"Ti": 11.1, "Ta": 19.2}}, "ground_state": {"method": "r²SCAN", "program": "our DFT code", "energy_above_hull_meV_per_atom": 44, "magnetic_order": "none", "kind_of_order_is_decided_in_this_method": false}, "notes_on_the_results": {"notes": ["The remaining notes are on the crystal's structure and ground state.", "The magnetic order is undecided, since the lowest states are too close to rank with confidence."]}, "run_times": {"this_property": ["Our DFT code, r²SCAN single point with Bader charges (12 atoms, 378 k-points): 29 s on 16 vCPUs (Intel Xeon)."]}}